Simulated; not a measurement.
{"formula": "Sc(H2PO4)3", "space_group": "R3c", "property": "surface energy and band edges", "of": {"face": "(1 0 -1 1)", "terminations": ["H, with O at 0.36 Å, O (out of HO) at 1.08 Å, P at 1.52 Å, O at 1.98 Å, O (out of PO2) at 2.64 Å, O at 2.79 Å, 2 H at 3.08 Å, ScH (out of ScH2O) at 3.26 Å, O at 3.39 Å, H at 3.46 Å, O at 3.82 Å, PO at 3.95 Å, O (out of HO) at 4.54 Å and O at 4.77 Å beneath it as cut", "H (out of HO), with O at 0.92 Å, HO (out of ScH2O) at 1.32 Å, PO (out of PO2) at 1.95 Å, O at 2.80 Å, O at 3.24 Å, H (out of HO) at 3.46 Å, PO at 4.07 Å, O at 4.38 Å, O (out of HO) at 4.63 Å and ScH2O at 4.77 Å beneath it as cut"]}, "method": {"name": "r²SCAN on a slab", "program": "dft"}, "notes": ["The cut isn't flat, but goes round some atoms.", "The cut breaks 4.0 Sc–O (2.07 Å) bonds per nm², besides 9.4 H···O (1.82 to 1.84 Å) hydrogen bonds, for the two new faces together.", "The slab's two sides differ, so its energy and stress are their means, and any pair of numbers is in the order of the terminations.", "The slab is bare and stoichiometric. A learned potential (PET-OMat) chose its cut.", "The remaining notes are on the crystal's structure and ground state.", "The gap in r²SCAN is typically 20 to 30% too narrow, by our tests."], "caution": "Some of these results are doubtful; see the notes after them.", "structure": {"cell": {"a": 8.3, "c": 26.02}, "sites": [["Sc", "6a", 0, 0, -0.0006], ["H", "18b", -0.0162, 0.4967, 0.019], ["H", "18b", 0.0526, 0.2615, 0.7622], ["P", "18b", 0.0105, 0.3314, 0.5836], ["O", "18b", 0.0327, 0.5022, 0.9498], ["O", "18b", 0.0541, 0.2285, 0.544], ["O", "18b", 0.1604, 0.4371, 0.622], ["O", "18b", 0.1798, 0.3813, 0.8889]], "relaxed_in": "r²SCAN", "starting_structure": "a calculated one from the Materials Project", "slab": {"atoms": 132, "thickness_A": 20.8, "surface_cell": {"a": 8.3, "b": 9.91, "gamma": 114.8}}}, "values": {"mean_surface_energy_J_per_m2": null, "ionisation_energy_eV": null, "electron_affinity_eV": null}, "ground_state": {"method": "r²SCAN", "program": "dft", "energy_above_hull_meV_per_atom": 0, "magnetic_order": "none"}, "notes_on_the_results": {"notes": ["As cut, the slab has an electric field inside, from a polar cut or from charge that passes between its sides, and it wasn't relaxed. Another termination of this face needn't have one. Such a field tilts a slab's levels, and makes its energy depend on its thickness. So its figures are unreliable, and none is given as a value."], "on_the_method": {"known_error": "None applies, since it gives no value."}}, "run_times": {"this_property": ["The learned potential PET-OMat, first guess at the structure, which DFT may not use (44 atoms): 21 s on 4 vCPUs (AMD EPYC).", "The learned potential PET-OMat, screening and relaxations of candidate slabs, 9 runs: from 7 s (at most 128 atoms) to 19 min (at most 200 atoms, 10 faces) on 16 vCPUs, summing to 50 min.", "r²SCAN single point, 16 runs: from 19 s (44 atoms, 42 k-points) to 26 min (264 atoms, 20 k-points, cell with vacuum) on 16 vCPUs, summing to 88 min.", "r²SCAN single point, 4 runs (44 atoms): from 33 s to 57 s (both of those: 36 k-points) on 4 vCPUs (AMD EPYC), summing to 2.9 min.", "r²SCAN single point with band energies (44 atoms, 16 k-points, bands at 1 k-point): 17 s on 4 vCPUs (AMD EPYC).", "HSE06 single point (44 atoms, 16 k-points): 19 s on 16 vCPUs (AMD EPYC).", "Together these used 37 vCPU-hours.", "These runs were for 5 cuts of its faces together."]}}